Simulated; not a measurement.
{"formula": "Ta4Co2N", "space_group": "Fd-3m", "property": "Raman spectrum", "method": {"name": "harmonic modes at Γ, from force constants by displacements in r²SCAN", "program": "The DFT code, with our own scripts for the modes and their symmetries", "known_error": "In our tests on 8 metals, half of 23 measured Raman lines were met within 2.1%, but three were 13 to 15% off."}, "notes": ["The lines' areas aren't calculated.", "Scattering by magnons is left out.", "The k-points can move a metal's low modes far: in our tests a denser mesh raised one by half in one metal, and made a large imaginary one real in another.", "The values leave out spin–orbit coupling.", "The remaining notes are on the crystal's structure and ground state.", "r²SCAN can give a metal moments that are too large, or that the real one lacks, and can choose the wrong order."], "caution": "Some of these results are doubtful; see the notes after them.", "values": {"lines_allowed_by_symmetry": 9, "strongest_line_cm-1": null, "strongest_line_percent_of_area": null, "strongest_line_efficiency_1e-9_per_cm_per_sr": null, "total_efficiency_1e-9_per_cm_per_sr": null, "lines": [{"frequency_cm-1": 116, "symmetry": "Eg", "kinetic_energy_and_motion": "Ta 100%"}, {"frequency_cm-1": 121, "symmetry": "T2g", "kinetic_energy_and_motion": "Ta 93%"}, {"frequency_cm-1": 150, "symmetry": "T2g", "kinetic_energy_and_motion": "Ta 71%, Co 29%"}, {"frequency_cm-1": 159, "symmetry": "A1g", "kinetic_energy_and_motion": "Ta 98%"}, {"frequency_cm-1": 183, "symmetry": "T2g", "kinetic_energy_and_motion": "Co 59%, Ta 41%"}, {"frequency_cm-1": 201, "symmetry": "T2g", "kinetic_energy_and_motion": "Ta 93%"}, {"frequency_cm-1": 207, "symmetry": "Eg", "kinetic_energy_and_motion": "Co 100%"}, {"frequency_cm-1": 223, "symmetry": "T2g", "kinetic_energy_and_motion": "Co 99%"}, {"frequency_cm-1": 234, "symmetry": "A1g", "kinetic_energy_and_motion": "Co 98%"}], "optical_modes_by_where_symmetry_allows_them": {"Raman": "2A1g + 2Eg + 5T2g", "infrared": "8T1u", "neither Raman nor infrared": "4A2u + 4Eu + 3T1g + 5T2u"}}, "structure": {"origin_choice": 2, "cell": {"a": 11.552}, "sites": [["Ta", "16c", 0, 0, 0], ["Ta", "48f", 0.4376, 0.125, 0.125], ["Co", "32e", 0.208, 0.208, 0.208], ["N", "16d", 0.5, 0.5, 0.5]], "relaxed_in": "r²SCAN", "starting_structure": "a calculated one from the Materials Project"}, "ground_state": {"method": "r²SCAN", "program": "dft", "energy_above_hull_meV_per_atom": 0, "magnetic_order": "ferromagnetic"}, "notes_on_the_results": {"notes": ["In r²SCAN the crystal has no gap, so any laser would be in resonance.", "A separate calculation of its harmonic spectrum, by frozen waves, found no imaginary mode at its own wavevectors."]}, "run_times": {"this_property": ["r²SCAN finite-difference Γ-point phonons with their ground state (28 atoms, 6×6×6 k-mesh, spin-polarised): 27 min on 16 vCPUs (AMD EPYC)."]}}